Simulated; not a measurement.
{"formula": "MnFeTe4", "space_group": "C2/m", "property": "Bader charges", "method": {"name": "r²SCAN+rVV10, with Bader's analysis of the density", "program": "our DFT code", "known_error": "In our tests on over 100 crystals, our DFT code's and VASP's mean charges of an element differed by 0.01 e in the median, and by about 0.3 e at most, in perchlorates, where our DFT code's match a calculation with all the electrons."}, "notes": ["Sites are numbered by element in the order of the structure's list, and are given only where an element's atoms differ by 0.05 e or more.", "A range is over the atoms of one site, which the magnetic order or its distortion makes unlike.", "A Bader charge is not an oxidation state: in a salt it's usually smaller, and in an alloy it also counts how the atoms share the space.", "Our own script averages the atoms' charges, and gives any maximum of the density on a bond between two like atoms of a non-metal or metalloid to those atoms.", "Electrons between the atoms, as in an electride, count as an atom's unless the density has a maximum there.", "The values leave out spin–orbit coupling.", "The remaining notes are on the crystal's structure and ground state.", "r²SCAN+rVV10 can give a metal moments that are too large, or that the real one lacks, and can choose the wrong order."], "caution": "The crystal's structure or ground state is in some doubt; see the notes after the results.", "values": {"mean_charges_e": {"Mn": 0.84, "Fe": 0.56, "Te": -0.35}, "charges_of_unlike_sites_e": {"Fe": {"from": 0.54, "to": 0.59}, "Te1": -0.32, "Te2": -0.38}, "mean_basin_volumes_Å3": {"Mn": 12.3, "Fe": 12.4, "Te": 32.1}}, "structure": {"cell": {"a": 13.564, "b": 3.895, "c": 6.679, "beta": 119.84}, "sites": [["Mn", "2a", 0, 0, 0], ["Fe", "2d", 0, 0.5, 0.5], ["Te", "4i", 0.1239, 0, 0.7841], ["Te", "4i", 0.3739, 0, 0.7004]], "relaxed_in": "r²SCAN+rVV10", "starting_structure": "a calculated one from the Alexandria database"}, "ground_state": {"method": "r²SCAN+rVV10", "program": "our DFT code", "energy_above_hull_meV_per_atom": 50, "magnetic_order": "ferrimagnetic", "kind_of_order_is_decided_in_this_method": false}, "notes_on_the_results": {"notes": ["The remaining notes are on the crystal's structure and ground state.", "The magnetic order is undecided, since the lowest states are too close to rank with confidence.", "In its magnetic order, a distortion shifts atoms by up to 0.03 Å, which is averaged out in the structure that is given."]}, "run_times": {"this_property": ["Our DFT code, r²SCAN+rVV10 single point with Bader charges (24 atoms, 192 k-points, spin-polarised): 30 min on 16 vCPUs (Intel Xeon)."]}}